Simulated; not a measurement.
{"formula": "C16H8F4I2N4", "space_group": "P-1", "property": "relaxed structure and formation energy", "method": {"name": "r²SCAN+rVV10", "program": "dft", "known_error": "On molecular and organic crystals with hydrogen in our tests, none with a Hubbard U, it put 14 formation energies 0.1 eV per atom below their measured enthalpies, and made volumes 5% too small, on average. Its competing phases and elements may have used any of our builds. Put on one zero, their energies agreed within 0.13 meV per atom in nine of ten, but about one magnetic run in fifty ended in another state."}, "notes": ["The values with spin–orbit coupling rest on a further run, with no atom moved. All the others leave it out.", "The hull is built from a list of measured and predicted phases of these elements, in the same method. Most of those were relaxed by a learned potential and then loosely by DFT, which in a few left the potential's cell as it was.", "The formation energy leaves out zero-point energy, which matters with so much hydrogen.", "The cohesive energy is relative to free atoms, and not to free molecules.", "An organic compound can lie far above the hull and still keep, since its bonds change only over high barriers.", "The groups are judged by their atoms' distances, and leave out bonds to metals.", "A label such as C1 counts that element's sites, in the structure's order.", "The formation energy is relative to graphite, H₂ molecules, N₂ molecules, solid I₂ and F₂ molecules.", "Our list of phases has no other structure of this formula, so none was compared."], "caution": "Some of these results are doubtful; see the notes after them.", "values": {"formation_energy_eV_per_atom": -0.112, "energy_above_hull_meV_per_atom": 399, "cohesive_energy_eV_per_atom": 5.04, "band_gap_eV": 1.54, "gap_is_direct": false, "least_direct_gap_eV": 1.57, "density_g_per_cm3": 2.36, "volume_Å3_per_atom": 12.13, "magnetic_order": "none", "formation_energy_with_spin_orbit_eV_per_atom": -0.111, "band_gap_with_spin_orbit_eV": 1.5, "least_direct_gap_with_spin_orbit_eV": 1.53, "covalent_groups_of_non_metals_per_formula_unit": {"C10H8N4": 1, "C6F4I2": 1}, "dimensions_of_bonding": 0, "is_polar": false, "nearest_neighbours_Å": {"C–H": 1.08, "N–N": 1.26, "C–N": 1.33, "C–F": 1.34, "C–C": 1.38, "C–I": 2.11}, "neighbours": {"C1 and C7": "1 H at 1.08 Å and 2 C at 1.38 to 1.40 Å (C–C–C 118°)", "C2 and C6": "1 F at 1.34 Å and 2 C at 1.39 Å", "C3": "2 C at 1.39 and 1.40 Å and 1 N at 1.41 Å", "C4": "2 C at 1.39 Å (117° apart) and 1 I at 2.11 Å", "C5 and C8": "1 H at 1.09 Å, 1 N at 1.33 to 1.34 Å and 1 C at 1.38 to 1.39 Å (N–C–C 123°)", "H1, H2, H3 and H4": "1 C at 1.08 to 1.09 Å", "N1": "1 N at 1.26 Å and 1 C at 1.41 Å (N–N–C 114°)", "N2": "2 C at 1.33 and 1.34 Å (119° apart)", "I": "1 C at 2.11 Å", "F1 and F2": "1 C at 1.34 Å"}, "lowest_mixture_of_other_formulas": [{"formula": "C", "share_of_atoms": 0.471}, {"formula": "NH4(HF)3F", "space_group": "R3c", "share_of_atoms": 0.235, "formation_energy_eV_per_atom": -1.365, "structure_is_from": "the Materials Project"}, {"formula": "NH4HF2", "space_group": "Pmna", "share_of_atoms": 0.157, "formation_energy_eV_per_atom": -1.183, "structure_is_from": "the Materials Project"}, {"formula": "N2", "space_group": "P4_2/mnm", "share_of_atoms": 0.078, "formation_energy_eV_per_atom": -0.047, "structure_is_from": "the Materials Project"}, {"formula": "I2", "share_of_atoms": 0.059}], "energy_above_that_mixture_meV_per_atom": 399}, "measured": ["Measured at 100 K: a = 6.414 Å, b = 8.358 Å, c = 9.202 Å, α = 82.98°, β = 70.98° and γ = 78.68° (Ravat et al., Crystal Growth & Design, 2015; COD 4513108). The relaxed volume is 9.7% smaller. In the measured cell, the relaxed fractional coordinates put every atom but H within 0.07 Å of its measured place, and every H within 0.24 Å. A measured place of H is often rough, above all where it was found with X-rays, which hardly see H and put it too near the atom that it is bonded to.", "Measured: volume 13.42 Å³/atom (100 K, diffraction)."], "structure": {"cell": {"a": 6.216, "b": 8.008, "c": 8.88, "alpha": 84.27, "beta": 71.47, "gamma": 80.02}, "sites": [["C", "2i", 0.0181, 0.2102, 0.2259], ["C", "2i", 0.0991, 0.5933, 0.3658], ["C", "2i", 0.1114, 0.3254, 0.1042], ["C", "2i", 0.1368, 0.3723, 0.5656], ["C", "2i", 0.168, 0.0865, 0.2779], ["C", "2i", 0.2337, 0.4683, 0.4296], ["C", "2i", 0.3496, 0.3119, 0.0391], ["C", "2i", 0.4837, 0.184, 0.0995], ["H", "2i", 0.1038, -0.0072, 0.3712], ["H", "2i", 0.1662, 0.7815, 0.7218], ["H", "2i", 0.3304, 0.8316, 0.9479], ["H", "2i", 0.425, 0.3982, 0.9431], ["N", "2i", 0.0464, 0.5524, 0.9474], ["N", "2i", 0.3956, 0.0734, 0.2169], ["I", "2i", 0.3379, 0.1789, 0.6617], ["F", "2i", 0.2016, 0.68, 0.2324], ["F", "2i", 0.4599, 0.4393, 0.3552]], "relaxed_in": "r²SCAN+rVV10", "before_relaxation": {"source": "a measured one from the Crystallography Open Database", "space_group": "P-1", "cell": {"a": 6.414, "b": 8.358, "c": 9.202, "alpha": 82.98, "beta": 70.98, "gamma": 78.68}, "sites": [["C", "2i", 0.0198, 0.2142, 0.2227], ["C", "2i", 0.0975, 0.5915, 0.3684], ["C", "2i", 0.1099, 0.3255, 0.1031], ["C", "2i", 0.1355, 0.3724, 0.5636], ["C", "2i", 0.1676, 0.0937, 0.2754], ["C", "2i", 0.2311, 0.4682, 0.4306], ["C", "2i", 0.3453, 0.3123, 0.0382], ["C", "2i", 0.476, 0.1841, 0.1015], ["H", "2i", 0.1064, 0.0191, 0.3577], ["H", "2i", 0.1374, 0.7796, 0.7331], ["H", "2i", 0.366, 0.8267, 0.9404], ["H", "2i", 0.4117, 0.3855, 0.9566], ["N", "2i", 0.0454, 0.5533, 0.9485], ["N", "2i", 0.3927, 0.0772, 0.2161], ["I", "2i", 0.3345, 0.1807, 0.6576], ["F", "2i", 0.1982, 0.6806, 0.239], ["F", "2i", 0.4527, 0.4398, 0.3577]]}}, "notes_on_the_results": {"notes": ["DFT reaches this structure both by itself and after a learned potential has taken the relaxation's first steps. No distortion of lower symmetry was looked for, except any that an order of spins or orbitals brings, so the crystal may be unstable against one.", "Its volume ends 10% smaller than in the measured structure from which it began. The calculation leaves out thermal and zero-point expansion.", "The strongest bonds, judged by their lengths, form separate C₁₀H₈N₄ and C₆I₂F₄ groups, and the shortest contact between those is H–H at 2.24 Å. That joins two of one kind of part, and not parts of different kinds. Between atoms other than H it is N–I at 2.74 Å.", "No moments survive from a start with parallel spins.", "The band gap is indirect, from the zone-boundary point k = (0.5, 0, 0) to the zone-boundary point k = (0, 0.5, 0.5). The least direct gap lies at the zone-boundary point k = (0, 0.5, 0). Here k is in the reciprocal axes of the conventional cell.", "In our tests on crystals of molecules, so narrow a gap in r²SCAN+rVV10 was typically 25 to 40% narrower than HSE06's, which may itself be too narrow."]}, "run_times": {"relaxation_and_ground_state": ["The learned potential PET-MAD, first guess at the structure, which DFT may not use (34 atoms): 14 s on 4 vCPUs (Intel Xeon).", "r²SCAN+rVV10 single point, 3 runs (34 atoms): from 7 s (18 k-points) to 14 s (24 k-points, spin-polarised) on 16 vCPUs (Intel Xeon), summing to 32 s.", "r²SCAN+rVV10 relaxation, 4 runs (34 atoms): from 11 s (32 k-points, 2 steps) to 25 s (18 k-points, 12 steps) on 16 vCPUs, summing to 68 s.", "r²SCAN+rVV10 single point with band energies, 2 runs (34 atoms, 32 k-points): 9 s (bands at 54 k-points) and 21 s (bands at 105 k-points) on 16 vCPUs.", "r²SCAN+rVV10+SOC single point with band energies (34 atoms, 18 k-points, bands at 13 k-points): 15 s on 16 vCPUs (AMD EPYC).", "Together these used 40 vCPU-minutes."]}}